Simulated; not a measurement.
{"title": "CCl₄ breaking its C–Cl bond, on bare Pd(111)", "sort": "an etchant's dissociation", "process": "chemical etching, by neutral molecules or atoms in a vacuum, with no ions, light or solvent", "equation": "the surface + CCl₄(g) → CCl₃ (on 2 Pd) + Cl (on 3 Pd), where the CCl₃ is held only through its Cl, with no bond from its C to the surface", "notation": "A star marks an atom that is bound to the rest of the solid, a dot a dangling bond, and (g) one molecule or atom in the gas.", "surface": "bare Pd(111).", "molecules": ["CCl₄, carbon tetrachloride"], "series": [{"series": "A molecule breaks one of its bonds on a bare surface (the surface: bare Pd(111))", "what_changes": "the etchant", "here": "CCl₄"}, {"series": "A molecule breaks one of its bonds on a bare surface (the etchant: CCl₄)", "what_changes": "the surface and its site", "here": "bare Pd(111)"}], "method": {"slab": "The slab was cut from the bulk crystal, with 4 atomic layers. The lowest 2 are held at the bulk's places. For this record DFT relaxed all but the 32 held atoms of the slab's 64 (Pd₆₄), in a periodic cell of 11.00 by 11.00 Å at 120° (1.05 nm²) that is 25 Å high.", "dft": "Plane-wave PAW DFT, with a cutoff of 510 eV (around which the plane waves fade out), a 3×3 mesh of k-points shifted from Γ by 0.5 and 0.5 of a step, Gaussian smearing of 0.2 eV and a dipole correction. Each gas is one molecule in a box, at the same cutoff. Structures were converged on r²SCAN+rVV10's own forces, to 0.03 eV/Å unless a doubt says otherwise, by our optimiser, in which a learned potential only chooses the next point. Each energy is then a single point with a search for lower electronic states, magnetic ones included. That search keeps the metal's magnetic order.", "search": "Paths were searched with the potential PET-MAD (PET-MAD-S 1.6, learned from r²SCAN without spin), with D3(BJ) added. From 2 choices of reacting atoms it relaxed 112 poses with the bonds half made, tried to climb from 16 of them to saddles, and drove the bonds from 10 other starts, and found 7 paths, repeats included. The choices were of these sorts: with only Cl drawn to Pd; with Cl drawn to Pd and C to Pd. 4 of the lowest paths were then tried in DFT. The record gives one that runs downhill from the gas if there is one, and otherwise the lowest, preferring those without side reactions. Each saddle has a negative curvature in DFT, and was followed down on both sides. A lower path, or another reaction altogether, may exist. Any barrier between the gas and the path's start wasn't searched for in DFT. Beside those counts, a second search from 38 new starts, with another learned potential, offered DFT one further path. The path that is given came from it. The lowest product was sought from poses of the whole gas, and then by 643 relaxations in another learned potential, with the fragments set down at random sites or as in like cases' products. DFT relaxed 4 of the forms that those searches gave. The times that are listed leave out those searches' runs on the potentials.", "zero_point_terms": "They are harmonic, from the vibrations of 6 atoms at and around the reacting bonds, with all the others held.", "warnings": "The optimiser's points go through the program's interface for dynamics, which can warn of a trajectory's energy whenever the search jumps to an unrelated structure. A real change of electronic state at a given structure shows against its single point, and is then listed as a doubt."}, "known_errors": ["This sort of step hasn't been checked against measurements. Where 17 saddles from the same search were set against experiments, mostly for small molecules on silicon and metals, r²SCAN+rVV10's energy from the gas was off by 0.38 eV on average (70% of their mean size), and too low in 16. In a related check of 14 measured bonds of H, O, Cl and I atoms to metals, r²SCAN+rVV10 overbound by a mean 12% (28% in the four with a halogen), where RPBE erred by 5%.", "In a random 44 steps with a whole barrier, a harder search from another seed moved that by a mean 0.04 eV (3%), and lowered no highest saddle by over 0.05 eV, but in two it found only a barrier 0.3 or 0.5 eV (5 or 48%) higher. Of eight with a partial or stray path, it lowered one by 1.05 eV (75% of those barriers' mean). Of 11 with no barrier, it gave a saddle in one. ", "Energies are electronic ones, extrapolated to no smearing, with no zero-point, thermal or entropy terms and no spin–orbit coupling. They hold for this slab and coverage, and the slab's size wasn't varied for this case."], "doubts": ["Some of these results are doubtful; see the notes after them."], "reacting_bonds": {"mechanism_searched": "One C–Cl bond parts. The halves were drawn towards open atoms of the surface, but are free to end anywhere, or to part further.", "site_and_mechanism": "with only Cl drawn to Pd", "bonds_to_break": ["Cl66–C65"], "pairs_that_the_search_drew_together": ["Pd49–Cl66"]}, "outcome": "One saddle was found on the path. The lowest product found with no other bond of the gas parted is another form of CCl₃ (on 2 Pd) + Cl (on 3 Pd).", "values": [{"quantity": "barrier", "definition": "The energy of the saddle less that of the path's start.", "eV": {"r²SCAN+rVV10": 0.12, "rev-vdW-DF2": 0.1, "RPBE": 0.08}, "agreement": "The slab's 2 methods with dispersion span 0.02 eV, or 17% of r²SCAN+rVV10's value.", "zero_point_term_to_add_eV": {"r²SCAN+rVV10": -0.02}}, {"quantity": "saddle's energy from the gas", "definition": "The energy of the saddle less that of the reactants apart. It's negative where the saddle lies below the gas's level.", "eV": {"r²SCAN+rVV10": -0.91, "rev-vdW-DF2": -0.62, "RPBE": 0.65}, "zero_point_term_to_add_eV": {"r²SCAN+rVV10": -0.02}}, {"quantity": "reverse barrier", "definition": "The energy of the saddle less that of the path's end.", "eV": {"r²SCAN+rVV10": 0.44, "rev-vdW-DF2": 0.13, "RPBE": 0.11}, "agreement": "The slab's 2 methods with dispersion span 0.31 eV, or 70% of r²SCAN+rVV10's value.", "zero_point_term_to_add_eV": {"r²SCAN+rVV10": 0.0}}, {"quantity": "largest rise", "definition": "Each method's own largest rise from one state to a later one, between the reactants and the products, among the states that it calculated. In r²SCAN+rVV10 it's from the path's start to the saddle.", "eV": {"r²SCAN+rVV10": 0.12, "rev-vdW-DF2": 0.1, "RPBE": 0.65}, "agreement": "The slab's 2 methods with dispersion span 0.02 eV, or 17% of r²SCAN+rVV10's value.", "zero_point_term_to_add_eV": {"r²SCAN+rVV10": -0.02}}, {"quantity": "adsorption energy", "definition": "The energy of the path's start less that of the reactants apart. It's negative where the gas binds, before it reacts. Only places near the reacting sites were searched.", "eV": {"r²SCAN+rVV10": -1.03, "rev-vdW-DF2": -0.73, "RPBE": 0.57}, "zero_point_term_to_add_eV": {"r²SCAN+rVV10": 0.0}}, {"quantity": "reaction energy", "definition": "The energy of the path's end less that of the reactants apart. It's negative where the step releases energy. The product is the minimum in which this path ends, and may not be the lowest.", "eV": {"r²SCAN+rVV10": -1.34, "rev-vdW-DF2": -0.75, "RPBE": 0.53}, "zero_point_term_to_add_eV": {"r²SCAN+rVV10": -0.02}}, {"quantity": "reaction energy to the lowest product found", "definition": "The energy of the same bond's splitting, to the lowest product of a separate search over sites and conformers, which a learned potential proposed and DFT relaxed. No path to that product was calculated. This case's series take this value. In it C65 is bonded to Cl67, Cl69, Cl68 and Pd50; Cl66 is bonded to Pd52, Pd53 and Pd49.", "eV": {"r²SCAN+rVV10": -2.91, "rev-vdW-DF2": -2.37, "RPBE": -0.69}}], "rate_constants": {"about": "log₁₀ of rates in s⁻¹ over one saddle at one site, by harmonic transition-state theory. Each takes its method's energies, and r²SCAN+rVV10's quantum vibrations of the atoms that the zero-point terms cover, with those under 50 cm⁻¹ raised to that. The spread is that of the methods with dispersion. It isn't the whole error, since tunnelling, other paths, anharmonic motion and the other atoms' entropy are left out. None is given where a barrier is too low for the theory, or from a molecule that the method binds by under 3kT. They haven't been checked against measurements, and aren't rates of growth or etching.", "tables": [{"of": "From the path's start over the saddle. The molecule can desorb instead, so this doesn't rank gases by how readily they react.", "rates": [{"celsius": 25, "log10_per_second": {"r²SCAN+rVV10": 10.6, "rev-vdW-DF2": 10.9, "RPBE": null}, "spread_in_decades": 0.3}, {"celsius": 250, "log10_per_second": {"r²SCAN+rVV10": 11.5, "rev-vdW-DF2": 11.6, "RPBE": null}, "spread_in_decades": 0.1}, {"celsius": 600, "log10_per_second": {"r²SCAN+rVV10": 11.9, "rev-vdW-DF2": 12.0, "RPBE": null}, "spread_in_decades": 0.1}]}, {"of": "Backwards from the path's end over the saddle.", "rates": [{"celsius": 25, "log10_per_second": {"r²SCAN+rVV10": 4.4, "rev-vdW-DF2": 9.5, "RPBE": 9.8}, "spread_in_decades": 5.1}, {"celsius": 250, "log10_per_second": {"r²SCAN+rVV10": 7.5, "rev-vdW-DF2": 10.5, "RPBE": 10.6}, "spread_in_decades": 3.0}, {"celsius": 600, "log10_per_second": {"r²SCAN+rVV10": 9.2, "rev-vdW-DF2": 11.0, "RPBE": 11.1}, "spread_in_decades": 1.8}]}]}, "notes": ["In the potential, 3 of the 7 paths that were found reached the product with no saddle.", "In rev-vdW-DF2 the atoms' moments differ much from r²SCAN+rVV10's in the surface before the step, the path's start, the saddle and the path's end.", "In RPBE the atoms' moments differ much from r²SCAN+rVV10's in the surface before the step, the path's start, the saddle and the path's end."], "states": {"about": "All of these are r²SCAN+rVV10's, unless a key names another method. An atom's number is its place in the cell, and a bonded neighbour is any atom within about 1.3 times the sum of the covalent radii, which at a saddle can be a mere contact. Energies count from the surface before the step, with any arriving gas far away. An imaginary wavenumber is from DFT's curvature along a direction that the optimiser's model gave, so its size is a lower limit. Atoms' moments are Hirshfeld's. Where a molecule has no bound empty level, its LUMO is a state of its box. A d band's centre is taken from 10 eV below the Fermi level to 5 eV above. The dipole is the whole cell's, and is positive where its positive end is on top.", "in_order": [{"state": "the surface before the step", "is": "a minimum", "bonded_neighbours_Å": {"Pd49": "9 Pd at 2.75 to 2.76"}, "bader_charges_e": {"Pd49": -0.04}, "moments_muB": {"cell": 25.02, "Pd49": 0.33}, "work_function_eV": 5.27, "d_band_centres_from_the_fermi_level_eV": {"Pd49": -1.94}, "cell's_moment_by_method_muB": {"r²SCAN+rVV10": 25.0, "rev-vdW-DF2": 0.0, "RPBE": 0.0}, "dipole_e_Å": 0.0}, {"state": "the arriving gas", "is": "a molecule of CCl₄", "lengths_Å": {"Cl66–C65": 1.77}, "bonded_neighbours_Å": {"C65": "Cl67 1.77, Cl68 1.77, Cl66 1.77, Cl69 1.77", "Cl66": "C65 1.77"}, "bader_charges_e": {"C65": 0.54, "Cl66": -0.13}, "homo_lumo_gap_eV": {"r²SCAN+rVV10": 5.31}}, {"state": "the path's start", "is": "a minimum", "energy_eV": -1.03, "lengths_Å": {"Cl66–C65": 1.8, "Pd49–Cl66": 2.55}, "bonded_neighbours_Å": {"Pd49": "Cl66 2.55, 9 Pd at 2.74 to 2.81", "C65": "Cl67 1.75, Cl68 1.80, Cl66 1.80, Cl69 1.80", "Cl66": "C65 1.80, Pd49 2.55"}, "bader_charges_e": {"Pd49": 0.02, "C65": 0.48, "Cl66": -0.13, "sum over the atoms from the gas": -0.02}, "moments_muB": {"cell": 24.98, "Pd49": 0.31, "C65": 0.0, "Cl66": 0.01}, "work_function_eV": 4.5, "dipole_e_Å": 0.44, "other_bonds_since_the_reactants": "Pd50–Cl68 and Pd54–Cl69 formed"}, {"state": "the saddle", "is": "a saddle", "energy_eV": -0.91, "lengths_Å": {"Cl66–C65": 1.95, "Pd49–Cl66": 2.47}, "imaginary_wavenumber_per_cm": 77, "bonded_neighbours_Å": {"Pd49": "Cl66 2.47, 9 Pd at 2.70 to 2.83", "C65": "Cl67 1.74, Cl69 1.75, Cl68 1.79, Cl66 1.95", "Cl66": "C65 1.95, Pd49 2.47"}, "bader_charges_e": {"Pd49": 0.05, "C65": 0.46, "Cl66": -0.21, "sum over the atoms from the gas": -0.12}, "moments_muB": {"cell": 24.8, "Pd49": 0.3, "C65": -0.01, "Cl66": 0.02}, "work_function_eV": 4.66, "dipole_e_Å": 0.35, "other_bonds_since_the_reactants": "Pd50–Cl68 formed"}, {"state": "the path's end", "is": "a minimum", "energy_eV": -1.34, "lengths_Å": {"Cl66–C65": 3.38, "Pd49–Cl66": 2.48}, "bonded_neighbours_Å": {"Pd49": "Cl66 2.48, 9 Pd at 2.70 to 2.87", "C65": "Cl67 1.69, Cl68 1.71, Cl69 1.72", "Cl66": "Pd64 2.43, Pd61 2.46, Pd49 2.48"}, "bader_charges_e": {"Pd49": 0.07, "C65": 0.39, "Cl66": -0.44, "sum over the atoms from the gas": -0.4}, "moments_muB": {"cell": 24.29, "Pd49": 0.32, "C65": -0.54, "Cl66": 0.08}, "work_function_eV": 4.75, "dipole_e_Å": 0.3, "other_bonds_since_the_reactants": "Pd50–Cl68, Pd54–Cl69, Pd61–Cl66 and Pd64–Cl66 formed"}]}, "structures": {"about": "Positions in Å of the reacting groups and the atoms that hold them, with the vacuum along +z. The minima and saddles are r²SCAN+rVV10's. The slab is periodic in its plane, so two bonded atoms may be printed a cell apart.", "the path's start": "Pd49 0.00 6.32 12.76; Pd50 -1.40 8.75 12.76; Pd54 1.41 8.75 12.76; Pd61 -2.77 6.34 12.72; Pd64 -1.38 3.95 12.73; C65 0.00 7.94 15.93; Cl66 0.01 6.25 15.31; Cl67 0.01 7.94 17.68; Cl68 -1.47 8.78 15.32; Cl69 1.46 8.79 15.31", "the saddle": "Pd49 0.05 6.36 12.71; Pd50 -1.38 8.76 12.76; Pd54 1.41 8.76 12.74; Pd61 -2.78 6.36 12.71; Pd64 -1.37 3.97 12.78; C65 -0.51 7.34 15.95; Cl66 -0.91 5.75 14.90; Cl67 -0.88 6.99 17.61; Cl68 -1.55 8.65 15.32; Cl69 1.18 7.74 15.71", "the path's end": "Pd49 0.06 6.37 12.75; Pd50 -1.39 8.76 12.76; Pd54 1.41 8.75 12.76; Pd61 -2.81 6.37 12.75; Pd64 -1.37 3.89 12.74; C65 0.01 8.27 15.91; Cl66 -1.39 5.50 14.56; Cl67 -0.04 7.53 17.44; Cl68 -1.38 9.10 15.37; Cl69 1.53 8.86 15.37"}, "notes_on_the_results": {"doubts": ["r²SCAN+rVV10 makes this slab magnetic, which is probably an artefact of the functional, and an adsorbate that quenches its moments pays for that.", "One of the potential's lowest adsorbed complexes reacted as DFT relaxed it, by this step or another, so there may be a way with no barrier."]}, "run_times": ["search for the step's paths with the learned potential PET-MAD and D3(BJ) (69 atoms): 2,924 s on 16 vCPUs (AMD EPYC).", "starts for a second search with the learned potential PET-MAD and D3(BJ) (69 atoms): 266 s on 8 vCPUs (AMD EPYC).", "searches for saddles and their ends with a learned potential, and not DFT (69 atoms): 31 s on one shared H100.", "single points on a second search's paths with the learned potential PET-MAD and D3(BJ) (69 atoms): 26 s on 4 vCPUs (AMD EPYC).", "r²SCAN+rVV10 relaxation, with the learned potential PET-MAD choosing the steps (64 atoms): 393 s on 16 vCPUs (AMD EPYC).", "r²SCAN+rVV10 single point, with a search for lower electronic states (64 atoms): 428 s on 16 vCPUs (AMD EPYC).", "r²SCAN+rVV10 relaxation of a molecule in the DFT code, with the learned potential PET-MAD choosing the steps (5 atoms): 13 s on 8 vCPUs (AMD EPYC).", "r²SCAN+rVV10 single point of a molecule in the DFT code, with a search for lower electronic states (5 atoms): 16 s on 8 vCPUs (AMD EPYC).", "r²SCAN+rVV10 search for saddles and their ends in the DFT code, with the learned potential PET-MAD choosing the steps (69 atoms): 13,019 s on 32 vCPUs (Intel Xeon).", "r²SCAN+rVV10 single point, with a search for lower electronic states, 10 runs (69 atoms): 252 to 697 s each on 32 vCPUs (AMD EPYC 9755, Intel Xeon).", "r²SCAN+rVV10 relaxation, with the learned potential PET-MAD choosing the steps, 7 runs (69 atoms): 505 to 1,723 s each on 32 vCPUs (AMD EPYC 9755, Intel Xeon).", "rev-vdW-DF2 single point, with a search for lower electronic states (69 atoms): 215 s on 32 vCPUs (AMD EPYC 9755).", "RPBE single point, with a search for lower electronic states (69 atoms): 186 s on 32 vCPUs (Intel Xeon 6975P-C).", "rev-vdW-DF2 single point of a molecule in the DFT code, with a search for lower electronic states (5 atoms): 15 s on 8 vCPUs (AMD EPYC).", "RPBE single point of a molecule in the DFT code, with a search for lower electronic states (5 atoms): 16 s on 8 vCPUs (Intel Xeon).", "rev-vdW-DF2 single point, with a search for lower electronic states (64 atoms): 280 s on 16 vCPUs (Intel Xeon).", "RPBE single point, with a search for lower electronic states (64 atoms): 195 s on 16 vCPUs (AMD EPYC).", "rev-vdW-DF2 single points on 3 structures in the DFT code, with a search for lower electronic states (69 atoms): 602 s on 32 vCPUs (AMD EPYC).", "RPBE single points on 3 structures in the DFT code, with a search for lower electronic states (69 atoms): 751 s on 32 vCPUs (AMD EPYC).", "r²SCAN+rVV10 force constants by finite differences in the DFT code, 3 runs (69 atoms): 862 to 1,196 s each on 32 vCPUs (AMD EPYC, Intel Xeon).", "r²SCAN+rVV10 force constants by finite differences in the DFT code (5 atoms): 65 s on 8 vCPUs (AMD EPYC).", "r²SCAN+rVV10 force constants by finite differences in the DFT code (64 atoms): 1,139 s on 16 vCPUs (Intel Xeon)."]}